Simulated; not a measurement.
{"material": "amorphous Si₅₉C₄₁ at 2.449 g/cm³", "family": "covalent amorphous films", "design": {"base": "Si", "second": "C", "second_percent": 41, "third": null, "third_percent": 0, "fourth": null, "fourth_percent": 0, "packing": 97}, "nominal_atomic_percent": {"C": 41.0, "Si": 59.0}, "method": "One cell of this glass, which learned potentials quenched from the melt and DFT then relaxed. One cell's values scatter about the glass's. Springs hindered gas molecules from forming while it was hot, and where there is Si they also hinder any O from bonding to C or H. The density is an input. So fast a quench leaves far more dangling bonds than a real film has, and the composition may really crystallise or unmix. VASP then calculated the cells in r²SCAN+rVV10 at one k-point, without spin. A cell counts as relaxed if no force is over 0.15 eV/Å. A learned potential proposes how the ions follow a strain or a field, and directions in which it slides are pinned. That can leave one cell's modulus a fifth too high. The moduli are Voigt's averages, an upper bound. Neighbours are counted within 0.4 Å of the sum of their covalent radii but not across four-membered rings, and their means are over the atoms other than hydrogen. The mean bond length averages each kind of bond's median, and leaves out bonds to hydrogen. The formation energy is from the elements' crystals and molecules, whose runs had their own cutoff and k-meshes, with no correction. The electrons' responses are plain r²SCAN's. The spectrum is of independent electrons on a finer mesh, with the empty bands raised by HSE06's shift. The index is at 633 nm, from ε∞ in a finite field, with that spectrum's dispersion. A defect's absorption can pull a cell's index below √ε∞.", "check_against_measurements": {"summary": "Against measurements on deposited films, at their measured densities, this method's mean error, and its root-mean-square error in a change, were: Young's modulus 15% high and 31% (9 cases, and 4 with no value); index 31% high and 76% (10 cases, and 7 with no value); dielectric constant κ 4% low and 23% (13 cases, and 1 with no value). Over amorphous materials of all sorts, they were 1% high and 2% for 50 bond lengths, and 1% high and 13% for 53 coordination numbers. The index did no better than predicting no change. No formation energy or thermal conductivity was compared.", "properties": {"Young's modulus": {"bar": "missed, with an error in a change of 31%, against a bar of 22% and 143% for predicting no change", "least_change_taken_as_resolved": "37%"}, "dielectric constant κ": {"bar": "missed, with an error in a change of 23%, against a bar of 15% and 40% for predicting no change", "least_change_taken_as_resolved": "27%"}, "mean bond length": {"bar": "missed, with an error in a change of 2.7% among films, against a bar of 2% and 22% for predicting no change", "least_change_taken_as_resolved": "4%"}, "mean coordination number": {"bar": "missed, with an error in a change of 13% (15% among films), against a bar of 10% and 69% for predicting no change", "least_change_taken_as_resolved": "17%"}}, "failed": {"refractive index": "an error in a change of 76%, against a bar of 3.5% and 18% for predicting no change"}}, "atoms_in_the_cell": {"C": 41, "Si": 59}, "density_g_per_cm3": 2.449, "youngs_modulus_gpa": 187.093, "mean_coordination": 3.84, "mean_bond_length_angstrom": 2.027, "formation_energy_ev_per_atom": 0.283, "pressure_gpa": -10.212, "bulk_modulus_gpa": 85.296, "shear_modulus_gpa": 82.462, "failures": [], "structure_from_the_learned_potential": {"cubic_cell_side_angstrom": 11.338, "positions_angstrom": {"C": [[0.248, 2.02, 8.465], [9.647, 7.778, 6.454], [7.537, 2.427, 5.284], [2.81, 6.52, 9.848], [8.075, 10.121, 2.72], [7.346, 5.625, 0.485], [10.731, 7.998, 9.109], [5.828, 8.08, 10.413], [4.873, 3.672, 6.028], [8.286, 6.483, 9.059], [6.092, 2.29, 1.951], [10.56, 10.803, 10.228], [8.179, 3.862, 8.1], [3.235, 7.727, 0.919], [4.503, 8.174, 7.507], [10.149, 3.097, 5.81], [5.886, 10.785, 6.819], [2.855, 3.552, 8.609], [4.227, 6.264, 4.895], [6.933, 8.559, 5.178], [6.189, 7.878, 2.188], [0.79, 9.524, 5.123], [6.602, 10.616, 3.215], [4.52, 4.77, 0.67], [6.253, 4.639, 3.35], [8.585, 6.807, 3.283], [5.48, 5.227, 8.896], [11.209, 10.519, 7.519], [7.345, 5.595, 6.048], [4.01, 9.384, 4.528], [2.215, 9.67, 9.503], [8.971, 10.872, 5.683], [7.618, 9.223, 8.15], [3.015, 10.956, 6.811], [0.63, 8.667, 0.52], [3.275, 3.686, 3.266], [5.708, 1.999, 8.019], [8.678, 1.002, 7.942], [8.805, 8.336, 0.248], [4.742, 1.18, 4.59], [11.249, 5.094, 8.232]], "Si": [[7.137, 5.442, 8.015], [10.217, 5.761, 3.067], [11.14, 3.411, 7.408], [5.701, 8.941, 3.698], [1.645, 2.903, 2.475], [9.398, 4.889, 9.182], [10.54, 7.664, 11.086], [5.892, 4.672, 10.853], [11.186, 6.912, 7.494], [8.195, 7.14, 5.213], [4.961, 8.439, 0.807], [7.468, 2.231, 8.767], [10.666, 5.507, 0.787], [0.025, 10.565, 0.673], [8.776, 10.218, 10.978], [7.811, 10.837, 7.238], [6.951, 2.611, 11.284], [4.912, 3.84, 2.168], [8.726, 4.287, 0.223], [9.022, 1.448, 5.997], [1.324, 4.409, 0.47], [4.591, 6.961, 9.085], [9.285, 2.459, 2.212], [4.019, 10.941, 1.026], [1.802, 4.892, 9.357], [10.36, 9.61, 6.043], [1.348, 10.577, 6.487], [7.548, 7.133, 10.727], [6.957, 6.085, 2.342], [3.693, 7.815, 5.723], [9.188, 11.282, 1.699], [7.807, 10.132, 4.525], [3.885, 2.782, 4.748], [8.112, 8.358, 2.062], [0.995, 6.618, 3.69], [2.141, 9.817, 3.682], [0.262, 9.652, 9.129], [8.993, 7.982, 8.222], [4.391, 10.962, 5.592], [3.21, 0.044, 10.004], [1.889, 0.286, 2.01], [5.689, 5.152, 5.104], [6.721, 9.772, 9.728], [7.296, 2.996, 3.326], [2.206, 8.211, 10.725], [1.992, 2.012, 8.934], [3.16, 5.888, 0.343], [5.353, 0.142, 8.56], [8.356, 3.912, 6.191], [1.76, 8.179, 2.017], [4.587, 3.668, 8.015], [2.963, 5.432, 3.961], [5.882, 2.071, 6.051], [10.75, 3.427, 3.822], [10.44, 0.581, 8.631], [5.473, 0.687, 2.704], [6.187, 8.939, 6.911], [1.348, 7.755, 5.733], [3.449, 9.718, 8.09]]}}, "structure_relaxed_by_dft": {"cubic_cell_side_angstrom": 11.338, "positions_angstrom": {"C": [[0.233, 2.03, 8.517], [9.644, 7.786, 6.436], [7.548, 2.419, 5.269], [2.797, 6.533, 9.851], [8.092, 10.066, 2.73], [7.31, 5.674, 0.422], [10.72, 7.994, 9.113], [5.811, 8.128, 10.399], [4.885, 3.677, 6.031], [8.253, 6.525, 9.023], [6.159, 2.289, 1.892], [10.563, 10.802, 10.252], [8.128, 3.875, 8.096], [3.24, 7.715, 0.925], [4.509, 8.192, 7.51], [10.143, 3.107, 5.889], [5.882, 10.798, 6.824], [2.834, 3.571, 8.59], [4.237, 6.26, 4.892], [6.918, 8.556, 5.189], [6.186, 7.859, 2.195], [0.783, 9.525, 5.112], [6.619, 10.605, 3.217], [4.487, 4.734, 0.65], [6.288, 4.614, 3.323], [8.58, 6.787, 3.278], [5.461, 5.247, 8.89], [11.19, 10.525, 7.519], [7.349, 5.595, 6.036], [4.015, 9.39, 4.528], [2.221, 9.665, 9.503], [8.969, 10.877, 5.692], [7.625, 9.249, 8.158], [3.001, 10.966, 6.806], [0.628, 8.638, 0.526], [3.283, 3.686, 3.268], [5.689, 2.004, 8.025], [8.67, 1.015, 7.953], [8.798, 8.345, 0.241], [4.754, 1.184, 4.58], [11.24, 5.11, 8.266]], "Si": [[7.107, 5.465, 8.002], [10.204, 5.697, 3.092], [11.108, 3.423, 7.459], [5.708, 8.944, 3.693], [1.633, 2.912, 2.452], [9.343, 4.923, 9.18], [10.522, 7.636, 11.101], [5.881, 4.691, 10.843], [11.175, 6.912, 7.509], [8.182, 7.138, 5.198], [4.967, 8.432, 0.814], [7.467, 2.248, 8.781], [10.617, 5.457, 0.813], [0.038, 10.537, 0.701], [8.788, 10.234, 11.021], [7.823, 10.854, 7.252], [7.015, 2.643, 11.277], [4.947, 3.828, 2.139], [8.705, 4.353, 0.125], [9.026, 1.456, 6.004], [1.307, 4.43, 0.471], [4.586, 6.981, 9.092], [9.45, 2.328, 2.246], [4.048, 10.922, 1.043], [1.778, 4.91, 9.369], [10.354, 9.602, 6.046], [1.328, 10.576, 6.491], [7.529, 7.178, 10.696], [6.96, 6.073, 2.31], [3.694, 7.827, 5.717], [9.223, 11.246, 1.776], [7.803, 10.127, 4.532], [3.955, 2.805, 4.709], [8.111, 8.329, 2.059], [0.98, 6.606, 3.687], [2.142, 9.808, 3.672], [0.238, 9.647, 9.134], [8.984, 8.0, 8.211], [4.399, 10.965, 5.582], [3.188, 0.021, 10.023], [1.904, 0.269, 2.032], [5.72, 5.141, 5.074], [6.729, 9.816, 9.739], [7.392, 2.981, 3.277], [2.207, 8.199, 10.73], [1.993, 2.019, 8.9], [3.143, 5.884, 0.345], [5.344, 0.154, 8.547], [8.333, 3.907, 6.209], [1.766, 8.158, 2.023], [4.574, 3.692, 8.009], [2.969, 5.435, 3.951], [5.898, 2.071, 6.056], [10.739, 3.355, 3.879], [10.426, 0.586, 8.655], [5.516, 0.689, 2.665], [6.194, 8.949, 6.911], [1.342, 7.742, 5.746], [3.423, 9.704, 8.063]]}}, "run_times": ["melt and quenches on learned NEPs in LAMMPS, and an anneal on PET-MAD-S 1.6, 6 runs (100 atoms): 4,509 to 6,367 s each on 4 vCPUs (AMD EPYC).", "r²SCAN+rVV10 relaxation in VASP, 6 runs (100 atoms): 355 to 939 s each on 16 vCPUs (AMD EPYC).", "r²SCAN response to a field in VASP, 3 runs (100 atoms): 661 to 1,560 s each on 16 vCPUs (AMD EPYC, Intel Xeon).", "r²SCAN+rVV10 force constants in VASP, 3 runs (100 atoms): 369 to 633 s each on 16 vCPUs (AMD EPYC, Intel Xeon).", "r²SCAN+rVV10 elastic constants in VASP, 6 runs (100 atoms): 544 to 1,054 s each on 16 vCPUs (AMD EPYC, Intel Xeon).", "HSE06 levels in VASP, 4 runs (100 atoms): 95 to 173 s each on 16 vCPUs (AMD EPYC, Intel Xeon).", "r²SCAN optical spectrum in VASP, 4 runs (100 atoms): 308 to 434 s each on 16 vCPUs (AMD EPYC, Intel Xeon).", "r²SCAN response to a field in VASP, with no result: 74 s on 16 vCPUs (AMD EPYC)."]}